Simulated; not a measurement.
{"formula": "Y12ScC7", "space_group": "R-3", "property": "plasma frequency and Fermi velocity", "method": {"name": "r²SCAN", "program": "The DFT code and BoltzTraP2 26.3.1", "known_error": "In our tests on 28 metals, its plasma frequencies missed the measured ones by 13% in the median and were mostly too high, most of all in the magnets Fe and FeSn, at 1.7 and 2.6 times the measured."}, "notes": ["BoltzTraP2 interpolated the bands from 239 irreducible k-points. The sums over the Fermi surface are at 300 K, without spin–orbit coupling. The plasma frequency is Drude's, unscreened. All electrons are taken to have one mean free path λ, which isn't calculated. Correlations that make electrons heavier are left out.", "These are the figures of the magnetic order that is given, and can change much with that order."], "caution": "The crystal's structure or ground state is in some doubt; see the notes after the results.", "structure": {"cell": {"a": 13.069, "c": 8.795}, "sites": [["Y", "18f", 0.0331, 0.4453, 0.6581], ["Y", "18f", 0.0494, 0.884, 0.3223], ["Sc", "3a", 0, 0, 0], ["C", "3b", 0, 0, 0.5], ["C", "18f", 0.0534, 0.8723, 0.8341]], "relaxed_in": "r²SCAN", "starting_structure": "a calculated one from the Alexandria database"}, "values": {"plasma_frequency_eV": 1.25, "rms_fermi_velocity_1e5_m_per_s": 1.81, "resistivity_times_mean_free_path_1e-16_ohm_m2": 61.0, "lowest_plasma_frequency_eV": 1.16, "highest_plasma_frequency_eV": 1.4, "resistivity_times_mean_free_path_along_best_axis_1e-16_ohm_m2": 50.1, "resistivity_times_mean_free_path_along_worst_axis_1e-16_ohm_m2": 68.3, "spin_polarisation_of_current_percent": -17}, "ground_state": {"method": "r²SCAN", "program": "dft", "energy_above_hull_meV_per_atom": 69, "magnetic_order": "ferromagnetic", "kind_of_order_is_decided_in_this_method": false}, "notes_on_the_results": {"notes": ["The plasma frequency is 1.16 eV in the ab plane and 1.40 along c, with a root mean square of 1.25.", "The resistivity times λ is 68.3 × 10⁻¹⁶ Ω m² in the ab plane and 50.1 along c, with a harmonic mean of 61.0.", "The mean plasma frequency is 0.80 eV for the majority spin and 0.96 eV for the minority spin, which add in squares. In these sums the two spins have 0.11 and 0.28 states per eV and atom, with root-mean-square velocities of 2.21 and 1.64 × 10⁵ m/s. With one relaxation time, the current's spin polarisation is 17%, in favour of the minority spin.", "The remaining notes are on the crystal's structure and ground state.", "The magnetic order is undecided, since the lowest states are too close to rank with confidence. DFT often gives a metal weak moments that the real one lacks, so this one's may not be real."]}, "run_times": {"this_property": ["r²SCAN single point with band energies, 5 runs (20 atoms, 6×6×6 k-mesh, spin-polarised): from 37 s (bands at 90 k-points) to 1.8 min (bands at 320 k-points) on 16 vCPUs, summing to 5.6 min.", "BoltzTraP2, band interpolation and Boltzmann transport, 3 runs (20 atoms, 15 bands): from 3 s (40 irreducible k-points) to 5 s (239 irreducible k-points) on 4 vCPUs (Intel Xeon), summing to 11 s.", "Together these used 90 vCPU-minutes."]}}